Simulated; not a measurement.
{"formula": "Y6AuIn5", "space_group": "Cmmm", "property": "electric field gradients and quadrupole couplings", "method": {"name": "r²SCAN", "program": "dft", "known_error": "These runs use's own PAW data, which differ from the ground state's."}, "notes": ["The gradients are for atoms at rest. Vzz is the tensor's principal value of largest size. A coupling is the size of eQVzz/h, for the isotope's tabulated quadrupole moment Q (Stone, IAEA, INDC(NDS)-0833, 2021). A site's number counts its element's sites in the structure's order.", "Spin–orbit coupling is left out, which can move the gradients at and beside Au and In. In our tests it moved some heavy elements' by next to nothing, and Bi's in Bi₂Se₃ by over half."], "caution": "Some of these results are doubtful; see the notes after them.", "structure": {"cell": {"a": 5.259, "b": 15.793, "c": 7.51}, "sites": [["Y", "4k", 0, 0, 0.2416], ["Y", "8n", 0, 0.3377, 0.2463], ["Au", "2b", 0.5, 0, 0], ["In", "2c", 0.5, 0, 0.5], ["In", "4i", 0, 0.1678, 0], ["In", "4j", 0, 0.1685, 0.5]], "relaxed_in": "r²SCAN", "starting_structure": "a calculated one from the Alexandria database"}, "values": {"sites": {"Y1": {"Vzz_1e21_V_per_m2": -1.81, "asymmetry": 0.2}, "Y2": {"Vzz_1e21_V_per_m2": -0.86, "asymmetry": 0.94}, "Au": {"Vzz_1e21_V_per_m2": 2.12, "asymmetry": 0.91, "Vzz_axis": "along c", "isotope": "197Au", "quadrupole_coupling_size_MHz": 28.1, "highest_NQR_line_MHz": 15.8}, "In1": {"Vzz_1e21_V_per_m2": -5.85, "asymmetry": 0.49, "isotope": "115In", "quadrupole_coupling_size_MHz": 109, "highest_NQR_line_MHz": 17.8}, "In2": {"Vzz_1e21_V_per_m2": 2.12, "asymmetry": 0.42, "isotope": "115In", "quadrupole_coupling_size_MHz": 39.5, "highest_NQR_line_MHz": 6.49}, "In3": {"Vzz_1e21_V_per_m2": 1.15, "asymmetry": 0.35, "isotope": "115In", "quadrupole_coupling_size_MHz": 21.4, "highest_NQR_line_MHz": 3.53}}}, "ground_state": {"method": "r²SCAN", "program": "dft", "energy_above_hull_meV_per_atom": 43, "magnetic_order": "none"}, "notes_on_the_results": {"notes": ["At Au, a coarser mesh of k-points changes the gradient by 5%.", "By Löwdin's projections in the DFT code, Au's d orbitals hold 9.62 electrons, and dxy + dx²−y² − (dxz + dyz)/2 − dz² is −0.01, with z along the axis of Vzz. These counts move charge from anions to cations, so they compare only between sites with like neighbours, and to about 0.03 electron. A positive imbalance makes Vzz more positive, but uneven p orbitals, which aren't counted, often outweigh it.", "The gradient at Au is less sure than the known error says. Those of linear gold(I) were 11 to 38% too small, and those of square-planar gold(III) up to 1.9 mm/s off, most of all where the measured one is near zero.", "At Y1, Y2, In1, In2 and In3, a coarser mesh of k-points may change the gradient by up to a quarter, or by 0.04 × 10²¹ V/m² where it is small.", "Where the asymmetry is near 1, Vzz's sign and axis say little."]}, "run_times": {"this_property": ["r²SCAN single point with electric field gradients (12 atoms, 576 k-points): 36 s on 4 vCPUs (Intel Xeon).", "r²SCAN single point with electric field gradients on a coarser k-mesh as a check (12 atoms, 320 k-points): 75 s on 4 vCPUs (Intel Xeon).", "r²SCAN single point (12 atoms, 320 k-points): 16 s on 16 vCPUs (AMD EPYC).", "Together these used 12 vCPU-minutes."]}}